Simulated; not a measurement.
{"formula": "Sr4BiS2", "space_group": "Cmcm", "property": "relaxed structure and formation energy", "method": {"name": "r²SCAN+rVV10", "program": "dft"}, "notes": ["A learned potential took the relaxation's first steps, and DFT finished it. No distortion of lower symmetry was looked for, except any that an order of spins or orbitals brings, so the crystal may be unstable against one.", "The values with spin–orbit coupling rest on a further run, with no atom moved and the spins started along c. All the others leave it out.", "The hull is built from a list of measured and predicted phases of these elements, in the same method. Most of those were relaxed by a learned potential and then loosely by DFT, which in a few left the potential's cell as it was.", "Without spin–orbit coupling, which lowers free atoms of Tl, Pb, Bi and Po, the cohesive energy is too high.", "A label such as Sr1 counts that element's sites, in the structure's order.", "The formation energy is relative to fcc Sr (ferromagnetic in r²SCAN+rVV10, unlike the real metal; the moments lower that metal by about 8 meV per Sr atom), rhombohedral Bi and orthorhombic S₈.", "Our list of phases has no other structure of this formula, so none was compared.", "Its gap is called direct or indirect in the zone of the magnetic cell, which is twice as large as the crystal's primitive cell and folds its bands.", "Without spin–orbit coupling, the gap in r²SCAN+rVV10 of a compound of Pb, Bi or Po can be far wider than the real one, as it is in PbTe and Bi₂Te₃.", "r²SCAN+rVV10 can choose the wrong magnetic order, or give one to a crystal that really has none."], "caution": "Some of these results are doubtful; see the notes after them.", "structure": {"cell": {"a": 4.479, "b": 14.139, "c": 14.53}, "sites": [["Sr", "4a", 0, 0, 0], ["Sr", "4c", 0, 0.4372, 0.25], ["Sr", "8f", 0, 0.2665, 0.6197], ["Bi", "4c", 0, 0.1121, 0.25], ["S", "8f", 0, 0.3671, 0.0554]], "relaxed_in": "r²SCAN+rVV10", "before_relaxation": {"source": "a calculated one from the Alexandria database", "space_group": "Cmcm", "cell": {"a": 4.513, "b": 14.281, "c": 14.672}, "sites": [["Sr", "4a", 0, 0, 0], ["Sr", "4c", 0, 0.4379, 0.25], ["Sr", "8f", 0, 0.2663, 0.6187], ["Bi", "4c", 0, 0.1128, 0.25], ["S", "8f", 0, 0.3674, 0.0557]]}}, "values": {"formation_energy_eV_per_atom": -1.772, "energy_above_hull_meV_per_atom": 68, "cohesive_energy_eV_per_atom": 4.13, "band_gap_eV": 0.42, "gap_is_direct": false, "least_direct_gap_eV": 0.5, "density_g_per_cm3": 4.5, "volume_Å3_per_atom": 32.86, "magnetic_order": "antiferromagnetic", "kind_of_order_is_decided_in_this_method": true, "net_moment_μB_per_formula_unit": 0.0, "formation_energy_with_spin_orbit_eV_per_atom": -1.764, "band_gap_with_spin_orbit_eV": 0.37, "dimensions_of_bonding": 3, "is_polar": false, "nearest_neighbours_Å": {"Sr–S": 2.92, "Sr–Bi": 3.34}, "neighbours": {"Sr1": "4 S at 3.03 Å and 2 Bi at 3.96 Å [SrS₄ square, angles 85 to 95°]", "Sr2": "2 S at 3.00 Å (141° apart) and 2 Bi at 3.34 Å [SrS₂Bi₂, with angles of 84, 104 and 141°]", "Sr3": "3 S (1 at 2.92 and 2 at 3.08 Å) and 2 Bi at 3.40 Å [SrS₃, with angles of 92 and 93°]", "Bi": "8 Sr (2 at 3.34, 4 at 3.40 and 2 at 3.96 Å) [1 more Sr at 4.60 Å]", "S": "6 Sr at 2.92 to 3.08 Å [SSr₆ octahedron, angles 85 to 95°]"}, "shortest_distances_of_other_pairs_Å": {"Sr–Sr": 3.79}, "lowest_mixture_of_other_formulas": [{"formula": "SrS", "space_group": "Fm-3m", "share_of_atoms": 0.571, "formation_energy_eV_per_atom": -2.489, "structure_is_from": "the Materials Project"}, {"formula": "Sr5Bi3", "space_group": "P6_3/mcm", "share_of_atoms": 0.381, "formation_energy_eV_per_atom": -1.096, "structure_is_from": "the Materials Project"}, {"formula": "Sr", "share_of_atoms": 0.048}], "energy_above_that_mixture_meV_per_atom": 68}, "notes_on_the_results": {"notes": ["Through its 4 S, Sr1 shares edges with 4 Sr, and corners with 12 Sr (Sr–S–Sr 93 to 178°). Through its 2 S, Sr2 shares corners with 10 Sr (Sr–S–Sr 85 to 170°). Through its 3 S, Sr3 shares edges with 3 Sr, and corners with 9 Sr (Sr–S–Sr 85 to 178°). That count leaves out Bi.", "Spin–orbit coupling changes the gap by at most a third, and on average narrows the direct gaps by under a third of the least one, so the bands are taken not to be inverted by it. Its band edges weren't searched for again with spin–orbit coupling, so its gap with that may be too wide."], "on_the_method": {"known_error": "On compounds with a large volume per atom in our tests, it missed measured formation enthalpies by 0.06 eV per atom and volumes by 1.7% on average. Its competing phases and elements may have used any of our builds. Put on one zero, their energies agreed within 0.13 meV per atom in nine of ten, but about one magnetic run in fifty ended in another state."}}, "run_times": {"relaxation_and_ground_state": ["The learned potential PET-MAD, first guess at the structure, which DFT may not use (14 atoms): 19 s on 4 vCPUs (AMD EPYC).", "r²SCAN+rVV10 single point, 2 runs (14 atoms): 12 s (80 k-points, light settings) and 18 s (24 k-points, spin-polarised) on 4 vCPUs (AMD EPYC).", "r²SCAN+rVV10 single point, 11 runs: from 7 s (14 atoms, 80 k-points, spin-polarised, light settings) to 30 s (28 atoms, 96 k-points, spin-polarised) on 16 vCPUs, summing to 3.0 min.", "r²SCAN+rVV10 relaxation, 2 runs (14 atoms, 80 k-points, 5 steps): 13 s and 22 s (spin-polarised) on 16 vCPUs (AMD EPYC).", "r²SCAN+rVV10 single point with band energies, 3 runs (28 atoms, spin-polarised): from 17 s (12 k-points, bands at 11 k-points) to 2.4 min (96 k-points, bands at 63 k-points) on 16 vCPUs, summing to 3.4 min.", "r²SCAN+rVV10+SOC single point with band energies (28 atoms, 12 k-points, bands at 11 k-points): 72 s on 16 vCPUs (AMD EPYC).", "Together these used 2.2 vCPU-hours."]}}